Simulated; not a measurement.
{"film": "amorphous In–Zn oxide (In:Zn = 1:2)", "defect": "one H in an oxygen vacancy", "method": "Plane-wave PAW DFT in VASP 6.6.1, with the potentials In_d, Ga_d_GW, Zn, O and H, at 450 eV, in a periodic amorphous cell of about 72 metal atoms, made self-consistent at the one k-point (¼, ¼, ¼). Each run begins with a rough one in PBEsol, which in a charged cell gives a BRMIX warning, as it starts from neutral atoms. Every run is a single point at a structure that r²SCAN relaxed in our DFT code, in a cell that a learned potential had quenched. A defect's structure is a minimum from a search about one site. It needn't be the lowest there, nor its charge the stable one. The cell has one defect for about 100 O, and a uniform background cancels any charge. Its O are matched to the perfect film's by the least movement, which also names any vacant site, and a distance from the defect is from the nearest of that site and its H. r²SCAN and LAK are meta-GGAs, and HSE06 is a screened hybrid. A quadrupole coupling, as NMR sees it, is C_Q = eQV_zz/h, where V_zz is the largest principal value in size of the electric field gradient at the nucleus, with the atoms at rest and no spin. η is that tensor's asymmetry, from 0 to 1, and near 1 the sign of C_Q means little. Q is 2.85783 for ²H, −25.58 for ¹⁷O, 772 for ¹¹⁵In, 107 for ⁷¹Ga and 122 for ⁶⁷Zn, in mb (Pyykkö, Mol. Phys. 116, 1328, 2018), the last good to 8%. The cores are frozen, so their polarisation is left out. The atoms described are any H, any hydroxyl's O, the nearest metal to any H on metal and, where electrons are trapped, the nearby metal or pair of metals whose spheres gain most s electrons in r²SCAN. Beside an H, those must also match the metals that hold the electrons in our DFT code. If that leaves no O or no metal, the most changed one is added, which is that within 4 Å whose 1s level the defect moves most, up or down. In, Ga and Zn count as bonded to O within 2.65, 2.35 and 2.5 Å, and to H within 2.45, 2.2 and 2.25, and H to O within 1.3.", "film's_making": "The film is modelled by 7 cubic, periodic and stoichiometric cells of 156 atoms, with no surface and no hydrogen of their own. A learned potential cooled each from a melt, at 10 K/ps from 1,900 to 700 K, at no pressure. 1 more of this film's cells was dropped for beginning to crystallise. r²SCAN relaxed the cells to zero pressure, though a cube keeps a shear stress of about 1 GPa, and aged them: it put a vacancy (neutral, and +2) or a proton at each O, or a hydride beside each metal atom, relaxed, undid that and relaxed again, and kept any form that was over 0.04 eV lower with no O–O or metal–metal bond. A wider search can still find lower ones. A sputtered or ALD film isn't made so, and its structure may differ.", "known_errors": "Against PySCF's r²SCAN with all electrons in 11 small molecules, the gradients at In, Ga and Zn were on average 10 to 12% too small with the usual potentials, and 2 to 4% with semicore ones, which free the next s and p shells. With either they were about 4% too small at O, and 3% too large at H. In four cells of amorphous InGaZnO₄, semicore potentials raised In's by 10%, Ga's by 9% and Zn's by 4%. No value here is corrected for that. In five defects' cells with the usual potentials, a cutoff of 600 eV or four k-points moved an element's in r²SCAN by under 1% on average. No larger cell was tried, and no second code has repeated a film.", "lab_check": "Against seven measured couplings of Zn, Ga and O in crystalline oxides and hydroxides, r²SCAN's median miss was 20%, which misses our bar of 15%, LAK's 20% and HSE06's 18%. r²SCAN's were 20 to 26% too small at three Ga, 43% at the one Zn, and up to 17% too large at three O. With semicore potentials, which we tried afterwards, its median miss was 18%. We found none at In or H, or in a film.", "series": "Quadrupole couplings: single H atoms in oxygen vacancies in amorphous In–Zn oxide (In:Zn = 1:2)", "cell": {"name": "cell 1, site 98", "atoms_with_no_defect": "In24 Zn48 O84", "side_Å": 12.46, "film's_density_g/cm³": 6.17}, "charge": "−1", "hydrogen_is": "H on metal", "metals_about_the_vacant_site_in_the_perfect_film": "In4", "atoms_within_4_Å_of_the_defect_or_described_below,_by_their_numbers_in_this_cell,_xyz_in_Å": "the vacant site: 0.21 -0.37 -1.03; H 155: 0.00 0.00 0.00; In 0: -1.76 0.22 -0.27; In 9: 0.64 -2.22 -0.79; In 6: 1.84 0.83 0.76; In 13: 0.88 -0.56 -3.23; O 145: 2.19 -1.30 0.54; O 117: -1.96 -0.77 1.72; O 74: 0.66 2.57 0.60; O 150: -1.29 1.88 -1.56; Zn 36: 0.83 2.35 -1.63; O 119: 1.19 0.33 2.72; O 116: 2.56 1.48 -1.15; O 107: -1.38 -2.93 -0.30; O 93: 0.66 1.57 -3.50; O 90: 2.87 -0.97 -2.73; O 148: -1.09 -0.69 -3.95; In 20: -0.89 0.26 3.14; O 87: -2.84 1.81 0.85; O 140: -3.41 -0.77 -0.88; O 139: 0.15 -2.64 2.63; In 11: 2.10 -1.59 2.68; In 15: -1.49 1.75 -3.63; Zn 51: 3.98 0.19 -1.68; O 82: 0.94 -3.15 -3.70; In 17: -1.83 -2.96 1.87", "about_this_form": ["A wider search in r²SCAN has since found a lower form at this site and charge.", "In r²SCAN this form's highest filled level lies over the conduction edge or within 0.3 eV of it, so in a larger cell the band may take its electrons.", "Its H is bonded as at charge +1, and metals nearby trap the two further electrons. Except in Ga-rich films with no In, such forms nearly always lie over their site's form at +1 in HSE06, even with the Fermi level at the conduction edge."], "nuclei": [{"nucleus": "²H of atom 155", "is": "an H on metal", "neighbours_(and_how_many_O_each_metal_has)": "In at 1.79 Å (4 O), In at 2.16 Å (5 O), In at 2.44 Å (3 O); nearest O at 2.60 and 2.72 Å", "C_Q_MHz": {"r²SCAN": 0.06, "LAK": 0.062, "HSE06": 0.061}, "η": {"r²SCAN": 0.18, "LAK": 0.18, "HSE06": 0.19}}, {"nucleus": "¹⁷O of atom 82", "is": "the most changed O within 4 Å", "neighbours_(and_how_many_O_each_metal_has)": "Zn at 1.96 Å (4 O), Zn at 2.04 Å (5 O), Zn at 2.06 Å (4 O), Zn at 2.09 Å (4 O), In at 2.63 Å (5 O)", "from_the_defect_Å": 3.93, "in_the_perfect_film": "Zn at 2.07 Å (4 O), Zn at 2.09 Å (4 O), Zn at 2.16 Å (4 O), In at 2.25 Å (5 O), In at 2.60 Å (6 O)", "moved_from_there_Å": 0.86, "in_the_perfect_film_in_r²SCAN": {"C_Q_MHz": -2.65, "η": 0.8}, "C_Q_MHz": {"r²SCAN": 3.06, "LAK": 3.0, "HSE06": 3.24}, "η": {"r²SCAN": 0.84, "LAK": 0.86, "HSE06": 0.79}}, {"nucleus": "¹¹⁵In of atom 0", "is": "the nearest metal to an H on metal", "neighbours": "O at 2.03, 2.15, 2.23 and 2.23 Å; H at 1.79 Å; nearest metal Zn at 2.87 Å", "from_the_defect_Å": 1.79, "in_the_perfect_film": "O at 2.04, 2.11, 2.12, 2.20 and 2.26 Å; nearest metal Zn at 2.84 Å", "moved_from_there_Å": 0.18, "in_the_perfect_film_in_r²SCAN": {"C_Q_MHz": -237, "η": 0.7}, "C_Q_MHz": {"r²SCAN": -321, "LAK": -320, "HSE06": -339}, "η": {"r²SCAN": 0.74, "LAK": 0.73, "HSE06": 0.73}}, {"nucleus": "¹¹⁵In of atom 9", "is": "a metal with a share of the trapped electrons", "neighbours": "O at 2.20, 2.21 and 2.23 Å; H at 2.44 Å; nearest metal In at 2.96 Å", "from_the_defect_Å": 1.91, "in_the_perfect_film": "O at 2.11, 2.12, 2.13, 2.17 and 2.25 Å; nearest metal Zn at 3.00 Å", "moved_from_there_Å": 0.22, "s_electrons_gained_in_r²SCAN": 0.22, "in_the_perfect_film_in_r²SCAN": {"C_Q_MHz": 257, "η": 0.66}, "C_Q_MHz": {"r²SCAN": 276, "LAK": 285, "HSE06": 295}, "η": {"r²SCAN": 0.81, "LAK": 0.89, "HSE06": 0.86}}, {"nucleus": "¹¹⁵In of atom 13", "is": "a metal with a share of the trapped electrons", "neighbours": "O at 2.09, 2.10, 2.17, 2.21 and 2.63 Å; nearest metal In at 2.96 Å", "from_the_defect_Å": 2.31, "in_the_perfect_film": "O at 2.06, 2.08, 2.12, 2.23, 2.26 and 2.60 Å; nearest metal Zn at 3.04 Å", "moved_from_there_Å": 0.21, "s_electrons_gained_in_r²SCAN": 0.06, "in_the_perfect_film_in_r²SCAN": {"C_Q_MHz": -302, "η": 0.05}, "C_Q_MHz": {"r²SCAN": -264, "LAK": -255, "HSE06": -279}, "η": {"r²SCAN": 0.87, "LAK": 0.98, "HSE06": 0.88}}], "other_atoms_within_4_Å": {"columns": "the atom (and its neighbours), its distance from the defect in Å, C_Q in MHz in the perfect film in r²SCAN, the same here in r²SCAN, LAK and HSE06, and η here in r²SCAN", "rows": ["In 6 (5 O and 1 H, was 6 O) 2.16 269 217 216 232 0.60", "O 145 (In3Zn) 2.60 2.17 2.16 2.03 2.21 0.22", "O 117 (In3Zn) 2.72 2.49 2.90 2.76 3.06 0.94", "O 74 (InZn3) 2.72 4.52 4.14 3.79 4.39 0.23", "O 150 (In2Zn2) 2.75 1.26 1.01 0.89 1.11 0.80", "Zn 36 (5 O) 2.85 12.6 13.5 13.9 13.7 0.24", "O 119 (In3, was In3Zn) 2.99 2.38 2.76 2.48 2.97 0.34", "O 116 (InZn3) 2.99 2.79 -3.14 -3.01 -3.21 0.63", "O 107 (In3Zn) 3.10 -2.61 -2.05 -1.93 -2.13 0.32", "O 93 (In2Zn2) 3.18 1.93 2.01 1.95 2.04 0.97", "O 90 (In2Zn2) 3.21 2.37 -1.58 1.45 -1.59 0.90", "O 148 (In2Zn2) 3.21 2.93 3.32 3.04 3.42 0.31", "In 20 (5 O) 3.27 -221 -205 -204 -219 0.42", "O 87 (InZn3) 3.47 3.08 3.17 2.89 3.33 0.55", "O 140 (In2Zn) 3.61 4.59 4.65 4.27 4.90 0.96", "O 139 (In2Zn2) 3.73 1.95 1.96 1.76 2.13 0.41", "In 11 (6 O) 3.75 47 -90 -89 -93 0.23", "In 15 (6 O) 3.76 313 335 332 351 0.45", "Zn 51 (4 O) 3.87 -18.1 -16.9 -17.2 -17.7 0.34", "In 17 (6 O) 3.96 -171 -140 -139 -149 0.49"]}, "run_times": ["r²SCAN ground state, with core levels and field gradients, in VASP, 2 runs (156 atoms): 585 to 613 s each on 16 vCPUs (AMD EPYC).", "LAK ground state, with core levels and field gradients, in VASP (156 atoms): 778 s on 16 vCPUs (AMD EPYC).", "HSE06 ground state, with core levels and field gradients, in VASP (156 atoms): 2,932 s on 16 vCPUs (AMD EPYC)."]}